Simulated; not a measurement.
{"formula": "Cs4Sc3NpSe8", "space_group": "R-3m", "property": "magnetic ground state among collinear orders", "method": {"name": "r²SCAN+rVV10", "program": "dft", "known_error": "On compounds of Ce, Yb and the actinides in our tests, it told rightly whether a magnet has a net moment or is an antiferromagnet in 29 of 41, and gave moments to 30 of 43 that have no magnetic order."}, "notes": ["The moments are spins alone, and a site's is that within a sphere whose radius is about 0.4 of its atom's shortest bond.", "The values with spin–orbit coupling rest on a further run, with no atom moved and the spins started along c. All the others leave it out. A small change in an actinide's spin doesn't show that the coupling matters little.", "A partly filled 5f shell has several states in r²SCAN, and a calculation can end in one that is up to 0.1 eV per atom above the lowest, with another gap and another ranking of the magnetic orders.", "The moments on neptunium are the spins alone, without the orbital moment, which opposes the spin and is usually as large or larger. The real moments on neptunium, and their order, may be quite different, or they may vanish.", "r²SCAN puts the filled 5f levels of neptunium too high and the empty ones too low, so the real gap may be much wider than r²SCAN's.", "The ground state's two gaps alone don't show whether spin–orbit coupling has inverted the bands."], "caution": "Some of these results are doubtful; see the notes after them.", "structure": {"cell": {"a": 8.196, "c": 24.79}, "sites": [["Cs", "3a", 0, 0, 0], ["Cs", "9e", 0.5, 0, 0], ["Sc", "9d", 0.5, 0, 0.5], ["Np", "3b", 0, 0, 0.5], ["Se", "6c", 0, 0, 0.2256], ["Se", "18h", 0.1585, 0.8415, 0.106]], "relaxed_in": "r²SCAN+rVV10", "starting_structure": "a calculated one from the Alexandria database"}, "values": {"magnetic_order": "ferromagnetic", "kind_of_order_is_decided_in_this_method": false, "net_moment_μB_per_formula_unit": 4.0, "magnetisation_T": 0.097, "site_moments_μB": {"Np": 3.67}, "with_spin_orbit": {"sizes_of_spin_moments_μB": {"Np": 3.52}, "net_spin_moment_μB_per_formula_unit": 3.87}, "without_it_on_the_same_k_points": {"sizes_of_spin_moments_μB": {"Np": 3.67}, "net_spin_moment_μB_per_formula_unit": 4.0}, "list_of_orders_from_another_structure_or_filling": [{"order": "spins opposed in 2/3 of the Np–Np pairs at 8.20 Å and 2/3 at 9.52 Å", "energy_meV_per_magnetic_atom": -3.7}, {"order": "spins opposed in 2/3 of the Np–Np pairs at 8.20 Å and 1/3 at 9.52 Å", "energy_meV_per_magnetic_atom": -0.4}, {"order": "parallel spins", "energy_meV_per_magnetic_atom": 0}, {"order": "spins opposed in none of the Np–Np pairs at 8.20 Å and all at 9.52 Å", "energy_meV_per_magnetic_atom": 0.8}]}, "ground_state": {"method": "r²SCAN+rVV10", "program": "dft", "energy_above_hull_meV_per_atom": 18}, "notes_on_the_results": {"notes": ["By their coarse meshes of k-points, the list's energies can be several meV off.", "The runs in the list of orders had another structure, spin state or filling of the orbitals than the ground state, so their energies don't measure the coupling of its spins.", "The magnetic order is undecided, since the lowest states are too close to rank with confidence. One of them has opposed spins and no net moment, and the values are for another.", "This is the lowest state found from ten collinear starts. The list's distances and energies, per Np, are from rougher runs with fewer k-points, on one structure close to the final one. With the two compared states relaxed and with the full k-points, the best other state lies 0.8 meV per Np higher.", "Parallel spins gain 407 meV per Np on leaving the crystal's symmetry, under which the electrons share a degenerate level's orbitals equally. That comes from filling some of those orbitals rather than others, together with the distortion, and mostly from the filling if the atoms hardly move.", "Spin–orbit coupling, which the search of orders leaves out, splits an f shell's levels by itself, so the real crystal may gain nothing by distorting."]}}